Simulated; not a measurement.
{"formula": "V2CrRh5", "space_group": "Pbam", "property": "Bader charges", "method": {"name": "r²SCAN, with Bader's analysis of the density", "program": "our DFT code", "known_error": "In our tests on over 100 crystals, our DFT code's and VASP's mean charges of an element differed by 0.01 e in the median, and by about 0.3 e at most, in perchlorates, where our DFT code's match a calculation with all the electrons."}, "notes": ["Sites are numbered by element in the order of the structure's list, and are given only where an element's atoms differ by 0.05 e or more.", "A Bader charge is not an oxidation state: in a salt it's usually smaller, and in an alloy it also counts how the atoms share the space.", "Our own script averages the atoms' charges, and gives any maximum of the density on a bond between two like atoms of a non-metal or metalloid to those atoms.", "Electrons between the atoms, as in an electride, count as an atom's unless the density has a maximum there.", "The remaining notes are on the crystal's structure and ground state.", "r²SCAN puts the magnetic metals Cr, Fe and Co too low in energy beside many of their compounds, so one that has been made can seem unstable, most of all where that element is among its competing phases.", "r²SCAN can give a metal moments that are too large, or that the real one lacks, and can choose the wrong order."], "structure": {"cell": {"a": 5.323, "b": 10.614, "c": 3.818}, "sites": [["V", "4g", 0.2208, 0.3678, 0], ["Cr", "2b", 0, 0, 0.5], ["Rh", "2d", 0, 0.5, 0.5], ["Rh", "4g", 0.233, 0.1203, 0], ["Rh", "4h", 0.023, 0.7524, 0.5]], "relaxed_in": "r²SCAN", "starting_structure": "a calculated one from the Alexandria database"}, "values": {"mean_charges_e": {"V": 1.22, "Cr": 0.82, "Rh": -0.65}, "charges_of_unlike_sites_e": {"Rh1": -0.68, "Rh2": -0.7, "Rh3": -0.59}, "mean_basin_volumes_Å3": {"V": 9.4, "Cr": 10.3, "Rh": 15.8}}, "ground_state": {"method": "r²SCAN", "program": "our DFT code", "energy_above_hull_meV_per_atom": 23, "magnetic_order": "antiferromagnetic"}, "run_times": {"this_property": ["Our DFT code, r²SCAN single point with Bader charges (32 atoms, 210 k-points, spin-polarised): 57 s on 16 vCPUs (AMD EPYC)."]}}